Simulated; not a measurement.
{"formula": "Ba2PdCrO6", "space_group": "P-3m1", "property": "phonon spectrum", "method": {"name": "harmonic phonons by finite displacements in r²SCAN", "program": "Our DFT code for the forces and phonopy 4.13 for the interpolation, with our own scripts for the force constants and sums", "known_error": "In our tests of r²SCAN, 11 of 136 crystals with a measured structure had an imaginary mode, and in 7 crystals whose lowest mode was at 20i to 73i cm⁻¹, VASP's lay within 9 cm⁻¹ of it."}, "notes": ["The force constants are from frozen waves at 4 distinct wavevectors, on a superlattice that is at least 9 Å across. The softest waves were calculated again with more k-points.", "The zone's boundary is listed only where a wave doubles the cell.", "A negative frequency is an imaginary one.", "The remaining notes are on the crystal's structure and ground state.", "r²SCAN can choose the wrong magnetic order, or give one to a crystal that really has none."], "caution": "Some of these results are doubtful; see the notes after them.", "structure": {"cell": {"a": 5.739, "c": 4.968}, "sites": [["Ba", "2d", "1/3", "2/3", 0.2452], ["Pd", "1a", 0, 0, 0], ["Cr", "1b", 0, 0, 0.5], ["O", "6i", 0.1531, 0.8469, 0.7377]], "relaxed_in": "r²SCAN", "starting_structure": "a calculated one from the Alexandria database"}, "values": {"has_imaginary_modes": true, "most_imaginary_frequency_cm-1": -43, "most_imaginary_at": "M", "highest_frequency_cm-1": 661, "optical_frequencies_at_gamma_cm-1": [-27, 64, 109, 109, 120, 120, 132, 220, 220, 224, 297, 297, 300, 354, 354, 382, 382, 385, 395, 395, 504, 539, 539, 600, 600, 628, 635], "frequencies_at_zone_boundary_cm-1": {"M": [-43, 35, 42, 77, 79, 89, 127, 128, 145, 171, 215, 222, 225, 300, 320, 339, 355, 377, 377, 380, 393, 393, 405, 484, 538, 561, 591, 598, 601, 661], "L": [41, 44, 74, 81, 99, 106, 125, 136, 150, 164, 235, 251, 260, 268, 313, 342, 360, 367, 390, 403, 416, 435, 508, 509, 545, 568, 570, 585, 586, 602], "A": [53, 56, 63, 63, 69, 69, 125, 125, 146, 146, 225, 241, 244, 271, 313, 313, 362, 362, 368, 368, 422, 422, 514, 543, 543, 554, 568, 568, 608, 637]}, "dispersion_cm-1": {"(ζ, 0, 0)": {"ζ = 0": [-27, 0, 0, 0, 64, 109, 109, 120, 120, 132, 220, 220, 224, 297, 297, 300, 354, 354, 382, 382, 385, 395, 395, 504, 539, 539, 600, 600, 628, 635], "ζ = 1/4*": [-35, 16, 47, 56, 79, 96, 102, 125, 139, 153, 219, 221, 223, 297, 311, 318, 354, 365, 380, 380, 391, 394, 400, 495, 538, 547, 594, 600, 615, 649], "ζ = 1/2": [-43, 35, 42, 77, 79, 89, 127, 128, 145, 171, 215, 222, 225, 300, 320, 339, 355, 377, 377, 380, 393, 393, 405, 484, 538, 561, 591, 598, 601, 661]}, "(ζ, ζ, 0)": {"ζ = 0": [-27, 0, 0, 0, 64, 109, 109, 120, 120, 132, 220, 220, 224, 297, 297, 300, 354, 354, 382, 382, 385, 395, 395, 504, 539, 539, 600, 600, 628, 635], "ζ = 1/3*": [-45, 38, 38, 74, 97, 97, 131, 133, 133, 176, 214, 224, 224, 320, 320, 323, 369, 369, 377, 386, 386, 401, 401, 481, 545, 545, 589, 591, 640, 640], "ζ = 1/2": [-43, 35, 42, 77, 79, 89, 127, 128, 145, 171, 215, 222, 225, 300, 320, 339, 355, 377, 377, 380, 393, 393, 405, 484, 538, 561, 591, 598, 601, 661]}, "(0, 0, ζ)": {"ζ = 0": [-27, 0, 0, 0, 64, 109, 109, 120, 120, 132, 220, 220, 224, 297, 297, 300, 354, 354, 382, 382, 385, 395, 395, 504, 539, 539, 600, 600, 628, 635], "ζ = 1/4*": [20, 20, 32, 54, 102, 102, 123, 123, 162, 169, 177, 177, 267, 283, 329, 329, 339, 339, 375, 375, 409, 409, 445, 528, 540, 540, 585, 585, 618, 640], "ζ = 1/2": [53, 56, 63, 63, 69, 69, 125, 125, 146, 146, 225, 241, 244, 271, 313, 313, 362, 362, 368, 368, 422, 422, 514, 543, 543, 554, 568, 568, 608, 637]}}, "density_of_states": {"bin_width_cm-1": 40, "percent_of_modes": [4, 7, 9, 9, 5, 5, 4, 4, 8, 12, 6, 1, 4, 7, 8, 5, 1], "percent_imaginary": 0.4}, "mean_frequency_cm-1": null, "zero_point_energy_meV_per_atom": null, "vibrational_entropy_J_per_K_mol_atoms": null, "isochoric_heat_capacity_J_per_K_mol_atoms": null}, "ground_state": {"method": "r²SCAN", "program": "our DFT code", "energy_above_hull_meV_per_atom": 160, "magnetic_order": "ferromagnetic", "kind_of_order_is_decided_in_this_method": false}, "notes_on_the_results": {"notes": ["With so small a gap the electrons are smeared by 0.15 eV, as a metal's are, which can put some of them across it.", "The band gap in r²SCAN is too small for Born charges, so the LO–TO splitting is left out near Γ, and the top of each band of modes may be too low. So may the highest frequency, and any gap between the bands may be too wide or not be real.", "There are imaginary modes at 2 of the 4 wavevectors that were calculated. The lowest calculated mode is 43i cm⁻¹ at M. It has 42% of its kinetic energy on O, 42% on Pd and 17% on Cr, and moves the atoms mostly along c. So the crystal would distort at 0 K, unless zero-point motion prevents it. Heat can make such a structure stable, which harmonic phonons can't show.", "The sums over the modes don't count as values, since they need every mode to be real. With every imaginary mode, which is 0.4% of all, taken as a real one of the same size, the sums over the zone give a mean frequency of 312 cm⁻¹, a zero-point energy of 58.0 meV per atom, and at 298 K an entropy of 24.3 and a heat capacity of 20.0 J/(K·mol of atoms).", "The forces are those of its calculated ferromagnetic order at 0 K.", "The dispersion's lines are in the reciprocal axes of the conventional cell, and run from Γ up to the wave that doubles the primitive cell. A point with * is interpolated, which is least sure for the lowest branches, and can make a real mode imaginary. On a superlattice under 10 Å across, a low mode with * can be off by half or more, as one was in our test of HfVGe. A mode with * that lies below the lowest calculated one may be the interpolation's own error. Without the LO–TO splitting, its longitudinal modes may be too low at ζ = 0, and any interpolated point is less sure.", "The remaining notes are on the crystal's structure and ground state.", "The magnetic order is undecided, since the lowest states are too close to rank with confidence.", "The gap depends on the order: in r²SCAN and on the same k-points, another state, with opposed spins and no net moment, has a gap that is 0.11 eV wider.", "Without a U, the gap in r²SCAN of a compound with moments on an open d shell can be several times too narrow."]}, "run_times": {"this_property": ["Our DFT code, r²SCAN single point, 57 runs (spin-polarised): from 12 s (10 atoms, 576 k-points) to 6.8 min (20 atoms, 648 k-points) on 16 vCPUs, summing to 1.9 h.", "phonopy, phonon spectrum and thermal properties from given force constants (10 atoms): 2 s on 4 vCPUs (Intel Xeon).", "phonopy, phonon density of states from given force constants (10 atoms): 2 s on 4 vCPUs (Intel Xeon).", "phonopy, phonon dispersion from given force constants (10 atoms): 1 s on 4 vCPUs (Intel Xeon).", "Together these used 31 vCPU-hours."]}}